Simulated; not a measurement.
{"formula": "Ca5(BO3)3F", "space_group": "Cm", "property": "barrier to an ion's migration", "of": {"ion": "F", "charge": -1, "mechanism": "interstitial", "path": "the easiest"}, "method": {"name": "HSE06 in a supercell, on paths from nudged elastic bands in the learned potential PET-MAD", "program": "The DFT code, with UPET 0.3.1 and ASE 3.30 for the paths", "known_error": "In our tests on 21 barriers of charged defects in insulators, nearly all of them vacancies, HSE06 missed the measured one by 0.16 eV on average and was too low in 17, where r²SCAN missed by 0.13 eV."}, "notes": ["The barrier is the least energy, above the lowest form of one isolated interstitial, at which the hops that were found join into an endless path. The energy to make the interstitial, its binding to other defects, and zero-point motion are left out.", "The potential's own figures and the hops' lengths come from structures that the learned potential PET-MAD relaxed and DFT didn't. The potential was trained on r²SCAN, and has no notion of charge.", "HSE06 samples the supercell's whole zone with one special k-point.", "The search follows a limited number of forms and hops, and can miss a lower path.", "Fixed settings of the search for hops, unless a run says otherwise: BFGS relaxes the defect's forms to 0.015 eV/Å or for 150 steps, whichever comes first. Each hop is first relaxed halfway along, in up to 5 of the roomiest ways past the atoms in between. Only hops that may bear on a barrier, and a few more, get a band, by one of those ways. Another way gets one only if its middle lies below that band's top, so a lower way can be missed. A band starts with 5 to 9 images between its ends, and has springs of 1 eV/Å² and the improved tangent. FIRE moves it to 0.3 eV/Å or for 25 steps, and then, with its top image climbing and looser limits for the others, to 0.04 eV/Å or for 80 steps. A band that passes a resting place is split there. A top image that hasn't settled is then moved on its own, by BFGS. A hop is given up if its ends relax to other places, if over 0.12 eV/Å is left on its top image, or if an atom jumps over 2.2 Å between images. In a larger cell BFGS relaxes each form and saddle to 0.01 eV/Å or for 110 steps, with a saddle kept from moving along its unstable mode, or along its band if none is found. It counts as lost there if its fastest atom's distance to one of its 4 nearest neighbours changes by over 0.3 Å. Any band still running 120 minutes into the search is stopped, and so is any relaxation at 180 minutes.", "Fixed settings of the denser bands in PET-MAD: up to 12 hops that still have no saddle, and may decide the easiest path or the barrier that was asked for, get such bands from two starts, and keep the lower. Those have 7 to 35 images between their ends, whatever number the run has set, and springs of 5 eV/Å². FIRE moves them whole for up to 250 steps, and only then do their top images climb, by BFGS. They are given up 220 minutes into the search, and in this potential the search's other two limits on time are 180 minutes longer than usual.", "Fixed settings of DFT's correction of a hop: it takes up to 10 quasi-Newton steps, which start from the potential's force constants and move no atom over 0.2 Å. They end once the next is predicted to change the energy by under 0.02 eV, or 0.06 after the last that is allowed, and that change is added. A saddle whose first forces reach 0.15 eV/Å (rms) is also tested by a step off it, if any step is left. HSE06 takes its own such steps after the semilocal functional's, from that one's geometry and force constants wherever it has settled the cell.", "The remaining notes are on the crystal's structure and ground state.", "The gap in r²SCAN is typically 20 to 30% too narrow, by our tests."], "caution": "Some of these results are doubtful; see the notes after them.", "values": {"barrier_eV": 0.05, "path_crosses_the_crystal": "along c", "hops_calculated_in_DFT": [{"between": "form A and form A", "atoms_move_by_Å": [1.45, 1.13, 1.11], "saddle_above_the_lowest_form_eV": 0.05}], "energy_above_the_lowest_form_eV": {"form A": 0.0, "form B": 0.44, "form D": 0.49}, "neighbours_of_the_ion_that_moves_farthest": {"at_the_limiting_saddle": "3 Ca at 2.17 to 2.34 Å, 1 more Ca at 2.98 Å and 7 O at 2.98 to 3.45 Å", "nearest_other_atom_there": "F at 2.41 Å", "nearest_Ca_there_had_they_not_moved": "2.08 to 2.45 Å"}, "by_the_learned_potential_alone": {"barrier_without_size_correction_eV": 0.05, "energies_along_the_limiting_hop_without_size_correction_eV": [0.0, 0.01, 0.03, 0.05, 0.05, 0.02, 0.0], "limiting_hop_bows_by_Å": 0.0}}, "structure": {"cell": {"a": 8.122, "b": 16.041, "c": 3.534, "beta": 100.77}, "sites": [["Ca", "2a", 0, 0, 0], ["Ca", "4b", 0.112, 0.3824, 0.2933], ["Ca", "4b", 0.235, 0.1783, 0.6357], ["B", "2a", 0.3542, 0, 0.6758], ["B", "4b", 0.4194, 0.304, 0.0495], ["O", "2a", 0.1822, 0, 0.5869], ["O", "4b", 0.0569, 0.1453, 0.06], ["O", "4b", 0.2639, 0.3272, 0.8476], ["O", "4b", 0.4321, 0.2282, 0.2368], ["O", "4b", 0.4413, 0.0742, 0.7212], ["F", "2a", 0.7952, 0, 0.3928]], "relaxed_in": "r²SCAN", "starting_structure": "a measured one from the Crystallography Open Database"}, "ground_state": {"method": "r²SCAN", "program": "dft", "energy_above_hull_meV_per_atom": 4, "magnetic_order": "none"}, "notes_on_the_results": {"notes": ["The supercell has 54 atoms and repeats every 9.4 Å, with the crystal's lattice held. The interstitial is made by adding F⁻, against a uniform background charge, so no polaron goes with it. The lattice is r²SCAN's, and HSE06's own could give another barrier. The potential has no notion of charge, so its own energies may be those of another charge.", "As the potential relaxes it in this supercell, without DFT, the interstitial can rest in several forms. Form A is a pair of F atoms 2.43 Å apart, in place of one on a site of F. Form B, which is 0.27 eV higher, is at (0.32, 0.08, 0.17), with 4 Ca at 2.27 to 2.49 Å, 2 B at 2.35 to 2.44 Å and 6 O at 2.44 to 2.72 Å. Form C, which is 0.37 eV higher, is at (0.94, 0.10, 0.48), with 4 Ca at 2.29 to 2.42 Å, 1 B at 2.32 Å, 5 O at 2.41 to 2.81 Å and 1 F at 2.35 Å. Form D, which is 0.41 eV higher, is a pair of F atoms 2.39 Å apart, in place of one on a site of F. Form E, which is 0.43 eV higher, is at (0.40, 0.00, 0.22), with 1 B at 1.72 Å, 1 more B at 2.08 Å, 2 Ca at 2.34 Å and 6 O at 2.34 to 2.69 Å. Form F, which is 0.48 eV higher, is at (0.53, 0.22, 0.68), with 4 Ca at 2.29 to 2.60 Å, 1 B at 2.30 Å and 6 O at 2.50 to 2.85 Å (1 atom of O has moved 1.2 Å).", "The barrier isn't corrected for the strain between the defect and its periodic copies, which is often worth 0.1 eV. The potential's correction, from a cell of 324 atoms (16.1 Å), wasn't applied, since its energies shift there against each other by up to 0.58 eV, which is more than strain would explain, so the cell's size may matter more than usual. With the larger cell's energies, the potential's own barrier would go from 0.05 to 0.11 eV. No elastic band was run there, and its forms and saddles were only relaxed again, so one of them may have turned into another.", "For comparison, r²SCAN by the DFT code puts the limiting saddle 0.05 eV above the same form of the interstitial, in the same supercell, where HSE06 has 0.05. r²SCAN's forces were already small for the interstitial and the saddle, which it left as the potential had relaxed them.", "On the interstitial as the potential had relaxed it, HSE06 found forces of 0.15 eV/Å (rms), and took 1 step, which moved atoms by up to 0.08 Å. On the saddle as the potential had relaxed it, HSE06 found forces of 0.15 eV/Å (rms), and took 1 step, which moved atoms by up to 0.06 Å.", "Of 76 candidate hops, the potential has a finished band for 35. The search dropped 13 of the 76 beforehand, for lying over about 5 eV halfway or for sliding to another resting place. With no correction for the cell's size, it has the limiting hop's top at 0.05 eV. The lowest hops that this calculation left to the potential are one from form C to form C, in which 2 atoms move together, by 4.10 and 1.96 Å, with its top at 0.50 eV; one from form A to form C, in which 3 atoms move, but not in step, by 2.50, 1.96 and 1.45 Å, at 0.50 eV; one from form E to form B, of 1.44 Å along ⟨221⟩, at 0.54 eV. Those with no finished band include one from form C to form D, of 0.97 Å, whose roughly relaxed middle lies at 0.39 eV.", "In the supercell the potential has 0.05 eV for the saddle that limits its own easiest path, and on the same structures, with no atom moved, a second potential, PET-OMat, has 0.05 eV."]}, "run_times": {"this_property": ["HSE06 single point, 8 runs: from 14 s (18 atoms, 15 k-points) to 26 s (55 atoms, 1 k-point, charged cell) on 16 vCPUs (AMD EPYC), summing to 2.8 min.", "r²SCAN single point, 7 runs: from 10 s (18 atoms, 15 k-points) to 15 s (55 atoms, 1 k-point, charged cell) on 4 vCPUs (AMD EPYC), summing to 93 s.", "The learned potential PET-MAD, relaxations and nudged elastic bands for an interstitial's hops, then single points of the smaller cell in PET-OMat (55 atoms, at least 35 paths, minima and saddles relaxed again with 325 atoms): 2.9 h on 16 vCPUs (AMD EPYC).", "The learned potential PET-MAD, finite-difference Hessian to precondition DFT's steps, 4 runs (55 atoms): 32 to 38 s each on 4 vCPUs (Intel Xeon), summing to 2.2 min.", "Together these used 47 vCPU-hours."]}}